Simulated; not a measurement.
{"formula": "NaErCl4", "space_group": "P2/c", "property": "surface energy and band edges", "of": {"face": "(1 1 0)", "termination": "Cl, with Cl at 1.43 Å beneath it as cut"}, "method": {"name": "r²SCAN+rVV10 on a slab, with HSE06 for the band edges that are marked so", "program": "our DFT code", "known_error": "In our tests on ten faces, ionisation energies were on average 0.4 eV off in HSE06 and 0.8 in r²SCAN, and up to 1.1 and 1.7 too low (MgO), and seven faces' affinities 0.3 and 0.4 eV off on average, and up to 0.9 and 1.2; the surface energy is untested."}, "notes": ["The band edges are the crystal's own, and leave out the face's states in the gap.", "The cut isn't flat, but goes round some atoms.", "The cut breaks 9.2 Na–Cl (2.72 to 2.82 Å) bonds per nm², for the two new faces together.", "The band edges leave out the 4f levels of Er, which may really lie in the gap and set the ionisation energy or the affinity.", "The slab is bare and stoichiometric. A learned potential (PET-OMat) chose its cut and starting positions, from which r²SCAN+rVV10 relaxed it, with its middle held. A reconstruction may have been missed.", "The remaining notes are on the crystal's structure and ground state.", "Er is calculated as trivalent, with its 4f electrons held in the core, so their moment and levels are left out. Its PAW file is pslibrary's, regenerated with an added f projector that was set by agreement with VASP.", "The gap in r²SCAN+rVV10 is usually too narrow, but the 4f levels that are left out, above all Pr's and Tb's, can really lie inside a wide gap, and make the real one narrower still."], "structure": {"cell": {"a": 6.23, "b": 7.557, "c": 6.673, "beta": 91.43}, "sites": [["Na", "2e", 0, 0.1447, 0.25], ["Er", "2f", 0.5, 0.6568, 0.25], ["Cl", "4g", 0.2476, 0.1209, 0.59], ["Cl", "4g", 0.2693, 0.3958, 0.0699]], "relaxed_in": "r²SCAN+rVV10", "starting_structure": "a calculated one from the Materials Project", "slab": {"atoms": 60, "thickness_A": 24.0, "surface_cell": {"a": 6.67, "b": 9.79, "gamma": 89.1}}}, "values": {"surface_energy_J_per_m2": 0.29, "ionisation_energy_eV": 8.58, "electron_affinity_eV": 3.23, "ionisation_energy_hse06_eV": 9.19, "electron_affinity_hse06_eV": 2.95, "gap_at_face_eV": 4.75, "filled_surface_states_above_valence_top_eV": 0.61, "tensile_surface_stress_averaged_over_directions_N_per_m": 0.1, "outer_atoms_move_out_from_slab_middle_A": {"Cl": -0.04}}, "ground_state": {"method": "r²SCAN+rVV10", "program": "our DFT code", "energy_above_hull_meV_per_atom": 3, "magnetic_order_without_4f_moments": "none"}, "run_times": {"this_property": ["The learned potential PET-OMat, first guess at the structure, which DFT may not use (12 atoms): 7 s on 4 vCPUs (AMD EPYC).", "The learned potential PET-OMat, screening and relaxations of candidate slabs, 3 runs (at most 128 atoms): from 54 s (1 face) to 5.3 min (14 faces) on 16 vCPUs (AMD EPYC), summing to 7.3 min.", "Our DFT code, r²SCAN+rVV10 relaxation in a fixed cell, 6 runs (cell with vacuum): from 21 s (24 atoms, 9 k-points, 6 steps) to 76 s (60 atoms, 6 k-points, 6 steps) on 16 vCPUs (Intel Xeon), summing to 3.8 min.", "Our DFT code, r²SCAN+rVV10 single point, 7 runs (cell with vacuum): from 11 s (24 atoms, 12 k-points) to 36 s (36 atoms, 4 k-points) on 16 vCPUs, summing to 2.6 min.", "Our DFT code, r²SCAN+rVV10 single point, 5 runs: from 12 s (12 atoms, 36 k-points) to 28 s (24 atoms, 4 k-points, cell with vacuum) on 4 vCPUs (Intel Xeon), summing to 93 s.", "Our DFT code, r²SCAN+rVV10 single point with band energies, 3 runs (cell with vacuum): from 40 s (36 atoms, 9 k-points, bands at 20 k-points) to 1.8 min (60 atoms, 9 k-points, bands at 17 k-points) on 16 vCPUs (Intel Xeon), summing to 3.1 min.", "Our DFT code, r²SCAN+rVV10 single point with band energies, 2 runs (12 atoms, bands at 1 k-point): 9 s (3×3×3 k-mesh) and 9 s (24 k-points) on 4 vCPUs (Intel Xeon).", "Our DFT code, HSE06 single point with band energies (12 atoms, 3×3×3 k-mesh, bands at 3 k-points): 64 s on 16 vCPUs (Intel Xeon).", "Our DFT code, HSE06 single point, 3 runs (4 k-points, cell with vacuum): from 2.6 min (24 atoms) to 14 min (36 atoms) on 16 vCPUs (Intel Xeon), summing to 28 min.", "Together these used 12 vCPU-hours.", "These runs were for 3 cuts of its faces together."]}}